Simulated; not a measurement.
{"formula": "CaPd2Ga2", "space_group": "P4/nmm", "property": "electric field gradients and quadrupole couplings", "method": {"name": "r²SCAN", "program": "our DFT code", "known_error": "In our tests on 74 crystals, 83 quadrupole couplings of various elements lay typically 10% from the measured ones, and within 25% four times in five, though small ones can be far off."}, "notes": ["The gradients are for atoms at rest. Vzz is the tensor's principal value of largest size. A coupling is the size of eQVzz/h, for the isotope's tabulated quadrupole moment Q (Stone, IAEA, INDC(NDS)-0833, 2021). A site's number counts its element's sites in the structure's order."], "caution": "Some of these results are doubtful; see the notes after them.", "structure": {"origin_choice": 2, "cell": {"a": 4.156, "c": 10.802}, "sites": [["Ca", "2c", 0.25, 0.25, 0.2533], ["Pd", "2a", 0.75, 0.25, 0], ["Pd", "2c", 0.25, 0.25, 0.6373], ["Ga", "2b", 0.75, 0.25, 0.5], ["Ga", "2c", 0.25, 0.25, 0.8688]], "relaxed_in": "r²SCAN", "starting_structure": "a calculated one from the Alexandria database"}, "values": {"sites": {"Ca": {"Vzz_1e21_V_per_m2": 1.11, "asymmetry": 0.0, "isotope": "43Ca", "quadrupole_coupling_size_MHz": 1.1, "highest_NQR_line_MHz": 0.236}, "Pd1": {"Vzz_1e21_V_per_m2": 3.29, "asymmetry": 0.0, "isotope": "105Pd", "quadrupole_coupling_size_MHz": 52.5, "highest_NQR_line_MHz": 15.8}, "Pd2": {"Vzz_1e21_V_per_m2": -3.22, "asymmetry": 0.0, "isotope": "105Pd", "quadrupole_coupling_size_MHz": 51.4, "highest_NQR_line_MHz": 15.4}, "Ga1": {"Vzz_1e21_V_per_m2": -4.18, "asymmetry": 0.0, "Vzz_axis": "along c", "isotope": "69Ga", "quadrupole_coupling_size_MHz": 17.3, "highest_NQR_line_MHz": 8.65}, "Ga2": {"Vzz_1e21_V_per_m2": -5.21, "asymmetry": 0.0, "Vzz_axis": "along c (towards a neighbouring Pd)", "isotope": "69Ga", "quadrupole_coupling_size_MHz": 21.6, "highest_NQR_line_MHz": 10.8}}}, "ground_state": {"method": "r²SCAN", "program": "our DFT code", "energy_above_hull_meV_per_atom": 12, "magnetic_order": "none"}, "notes_on_the_results": {"notes": ["By Löwdin's projections, Ga1's p orbital along the axis of Vzz holds 0.85 electrons, and the two across it 0.68 each on average; Ga2's p orbital along the axis of Vzz holds 0.84 electrons, and the two across it 0.75 each on average. These counts move charge from anions to cations, so they compare only between sites with like neighbours, and to about 0.03 electron. In our tests an imbalance of under 0.2 electron followed the gradient poorly.", "The gradient at Pd1 and Pd2 is what is left of large parts that cancel. In our repeats of gradients over 0.3 × 10²¹ V/m² that passed our other checks, our DFT code's and VASP's sizes differed by over a quarter at 3 of 36 sites of Pd and 12 of 55 of Pt.", "At Ca, Pd1 and Pd2, a coarser mesh of k-points may change the gradient by up to a quarter, or by 0.04 × 10²¹ V/m² where it is small."]}, "run_times": {"this_property": ["Our DFT code, r²SCAN single point with electric field gradients (10 atoms, 2,250 k-points): 22 s on 16 vCPUs (AMD EPYC).", "Our DFT code, r²SCAN single point with electric field gradients (10 atoms, 968 k-points): 23 s on 4 vCPUs (AMD EPYC).", "Our DFT code, r²SCAN single point (10 atoms, 486 k-points): 26 s on 4 vCPUs (AMD EPYC).", "Together these used 9.1 vCPU-minutes."]}}